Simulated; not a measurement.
{"formula": "Ba2LaAlSe5", "space_group": "Cmc2_1", "property": "band gap under pressure", "method": {"name": "r²SCAN+rVV10, from cells of slightly less and more volume with the shape and atoms relaxed, at 0 K", "program": "dft", "known_error": "In our tests of r²SCAN on nine mostly stiff crystals without moments, the gap's dE/d ln V was on average 1.0 eV from the measured one and its dE/dP 7 meV per GPa, though a soft crystal's error per GPa can be many times that."}, "notes": ["The remaining notes are on the crystal's structure and ground state.", "The gap in r²SCAN+rVV10 is typically 20 to 30% too narrow, by our tests."], "structure": {"cell": {"a": 4.285, "b": 18.887, "c": 13.505}, "sites": [["Ba", "4a", 0, 0.117, 0], ["Ba", "4a", 0, 0.1254, 0.3498], ["La", "4a", 0, 0.1996, 0.654], ["Al", "4a", 0, 0.4462, 0.2682], ["Se", "4a", 0, 0.0327, 0.6739], ["Se", "4a", 0, 0.2972, 0.0055], ["Se", "4a", 0, 0.3218, 0.3133], ["Se", "4a", 0, 0.3515, 0.6737], ["Se", "4a", 0, 0.4953, 0.9201]], "relaxed_in": "r²SCAN+rVV10", "starting_structure": "a calculated one from the Alexandria database"}, "values": {"gap_slope_with_pressure_meV_per_GPa": null, "gap_slope_with_log_volume_eV": null, "least_direct_gap_slope_with_log_volume_eV": 1.39, "hydrostatic_bulk_modulus_GPa": 38.2}, "ground_state": {"method": "r²SCAN+rVV10", "program": "dft", "energy_above_hull_meV_per_atom": 26, "band_gap_eV": 2.03, "magnetic_order": "none"}, "notes_on_the_results": {"notes": ["With 2% less and more volume (steps of 0.02 in ln V), and the shape and atoms relaxed, the pressure changes by +0.80 and −0.73 GPa, which is a bulk modulus of 38.2 GPa. Each 1% of volume changes a by 0.18%, b by 0.45% and c by 0.37%.", "The r²SCAN+rVV10 gap changes by −66 meV when squeezed and by +28 meV when stretched. Those make no single slope, as the bottom of the conduction bands moves to another k-point when stretched. The squeezed side alone gives a dE/d ln V of 3.29 eV and the stretched side 1.41, and neither counts as a result.", "The least direct gap changes by −28 meV when squeezed and by +28 meV when stretched, so its dE/d ln V is 1.39 eV and its dE/dP is −36.3 meV per GPa."]}, "run_times": {"this_property": ["r²SCAN+rVV10 relaxation in a fixed cell, 8 runs (18 atoms, 80 k-points): from 23 s (1 step) to 66 s (6 steps) on 16 vCPUs (AMD EPYC), summing to 6.5 min.", "r²SCAN+rVV10 single point with band energies, 3 runs (18 atoms, 20 k-points, bands at 21 k-points): 15 s each on 16 vCPUs (AMD EPYC), summing to 45 s.", "Together these used 1.9 vCPU-hours."]}}